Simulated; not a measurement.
{"formula": "U2CoC2H", "space_group": "Immm", "property": "optical response and colour of a metal", "method": {"name": "r²SCAN", "program": "dft", "known_error": "In our tests on 21 metals, its reflectance near 633 nm missed the measured one by 4 percentage points in the median, but by 19 to 28 in copper, TiN and AuAl₂, and in an earlier test by 38 in VN."}, "notes": ["The spectrum is that of independent particles, without local fields or spin–orbit coupling. The free electrons' damping isn't calculated, but taken as 0.1 eV. The transitions between bands are smeared by 0.1 eV, and their lifetimes, which would smooth peaks and dips, are left out.", "A reflectance is a flat surface's at normal incidence, and the colour is that of its mirror reflection in daylight. They and ε are means over polarisations. The film is free-standing and has that mean ε, and the sunlight is AM1.5G. The sphere is far smaller than the wavelength, and a value for a range is a mean over photon energy. The dip is the lowest clear local minimum from 390 to 750 nm, and its place is only rough.", "These are the figures of the magnetic order that is given, and can change much with that order. The plasma energy and colour can be far off if the moments are false. Correlation, which makes the electrons of a narrow f band heavier, is left out, so the real plasma energies are probably lower. r²SCAN misplaces the f levels of uranium, so the transitions from or to them are unreliable.", "The lowest plasmon is taken as the first energy at which ε₁ rises through zero with an ε₂ under 2, or under 5 if that zero is sharp. The strongest peak of energy loss can lie far higher. Over 8 eV ε₁ often grazes zero, so the plasmon can be many eV wide, and another zero could have counted. Its energy hasn't been tested against measurement.", "The remaining notes are on the crystal's structure and ground state.", "A partly filled 5f shell has several states in r²SCAN, and a calculation can end in one that is up to 0.1 eV per atom above the lowest, with another gap and another ranking of the magnetic orders. In our tests, r²SCAN's volumes for metals with moments on uranium ran from 4% too small to 7% too large.", "DFT can miss strong correlation in the 5f bands of uranium, so the real states at the Fermi level may be quite different.", "r²SCAN can give a metal moments that are too large, or that the real one lacks, and can choose the wrong order."], "caution": "The crystal's structure or ground state is in some doubt; see the notes after the results.", "values": {"unscreened_plasma_energy_of_free_electrons_eV": 2.86, "least_unscreened_plasma_energy_over_polarisations_eV": 1.47, "polarisation_of_plasmon_and_onset": "along b", "lowest_plasmon_eV": 17.02, "interband_onset_eV": null, "reflectance_percent": {"450 nm": 45, "550 nm": 43, "633 nm": 45, "650 nm": 46}, "permittivity_at_633_nm": {"ε1": 4.8, "ε2": 15}, "dip_in_reflectance": {"wavelength_nm": 560, "reflectance_percent": 43}, "interband_ε2": {"0.5 eV": 35, "0.75 eV": 28, "1 eV": 27, "1.25 eV": 24, "1.5 eV": 21, "2 eV": 15, "3 eV": 15, "5 eV": 7.3}, "colour_CIELAB": {"L*": 72, "a*": 2, "b*": -1, "C*": 3}, "sunlight_absorbed_by_an_opaque_piece_percent": 50, "daylight_through_a_10_nm_film_percent": 30, "width_of_hyperbolic_range_eV": 0.0, "absorption_of_a_small_sphere_in_water_um2_per_um3": {"400 to 700 nm": 13, "700 to 1350 nm": 5.9}, "mean_interband_ε2_from_800_to_2500_nm": 27}, "structure": {"cell": {"a": 3.517, "b": 3.587, "c": 11.907}, "sites": [["U", "4i", 0, 0, 0.3562], ["Co", "2a", 0, 0, 0], ["C", "4i", 0, 0, 0.1649], ["H", "2d", 0.5, 0, 0.5]], "relaxed_in": "r²SCAN", "starting_structure": "a calculated one, made by putting other elements into a structure from the Materials Project or the Crystallography Open Database and relaxing it with the learned potential PET-OMat"}, "ground_state": {"method": "r²SCAN", "program": "dft", "energy_above_hull_meV_per_atom": 0, "magnetic_order": "ferrimagnetic"}, "notes_on_the_results": {"notes": ["The free electrons' plasma energy is 2.86 eV (2.8 along a, 3.8 along b and 1.5 along c). The plasmon is given for light polarised along b, where the crystal conducts best. That polarisation's ε₁ first rises through zero at 1.32 eV, but with an ε₂ of 19 that is too damped to count as a plasmon. The lowest zero that is sharp, or has little loss, is the plasmon at 17.02 eV.", "For light polarised along b, the ε₂ of the transitions between bands is already over 1 at 0.3 eV, the lowest energy that is looked at, so no onset is given. A clear window, in which it stays under 1 just above the plasmon, is looked for only where the plasmon lies under 5 eV.", "At 633 nm, depending on the polarisation, it reflects 42% along a, 46% along b and 48% along c, a contrast of 6 points.", "The absorption of a small sphere of it in water has no strong, clear peak between 0.5 and 5 eV, but rises to 53 μm² per μm³ by 5 eV. The sphere's plasmon needs ε₁ near −3.5 and a small ε₂.", "From 3.39 eV to 4.94 eV, ε₁ is negative for one polarisation and positive for another, and that is the widest of several such stretches. But to count as hyperbolic it has to be larger in size than ε₂ in both, and no such range is 0.05 eV wide. Within that stretch it comes nearest at 4.32 eV, where ε is 2.2 + 8.0i along a, 0.97 + 9.3i along b and −2.2 + 9.6i along c.", "The remaining notes are on the crystal's structure and ground state.", "The ground state's moments on uranium are the spins alone, without the orbital moments that spin–orbit coupling brings. The real moments on uranium, and their order, may be quite different, and in many such metals they vanish.", "Spin–orbit coupling takes the ground state's density of states at the Fermi level from 0.79 to 0.97 per eV per atom. So large a change may come from a sharp peak, and is then unreliable."]}, "run_times": {"this_property": ["r²SCAN single point with independent-particle optics (6 atoms, 1,176 k-points, 54 empty bands, k·p interpolation between the k-points, spin-polarised): 15 min on 16 vCPUs (Intel Xeon)."]}}